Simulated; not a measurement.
{"formula": "Li3Gd(BO3)2", "space_group": "P2_1/c", "property": "magnetic ordering temperature, exchange couplings and magnons", "method": {"name": "r²SCAN fit to collinear orders' energies, with a classical Monte Carlo", "program": "The DFT code and UppASD 6.0.2", "known_error": "Our tests had too few crystals with such spins to give its error."}, "notes": ["These values belong to the calculated collinear order, which may well not be the real one, and another order would have others.", "The couplings are from the energies of collinear orders, with the relaxed crystal held. 14 runs were made, in cells of up to 96 atoms. The k-meshes have 12 to 24 points.", "The model leaves out anisotropy, which can hold a collinear order against a small gain.", "The Curie–Weiss temperature is much rougher than an ordering temperature, and can have the wrong sign where couplings compete.", "A coupling's neighbours are the number of such pairs that an atom of its first site has, on average.", "With the same couplings, quantum spins S would have mean-field and Curie–Weiss temperatures (S + 1)/S times as large as these classical ones.", "The model leaves out the spins' dipolar energy, which matters where they order at a few kelvin.", "The remaining notes are on the crystal's structure and ground state.", "The gap in r²SCAN is typically 20 to 30% too narrow, by our tests.", "r²SCAN can choose the wrong magnetic order, or give one to a crystal that really has none."], "caution": "Some of these results are doubtful; see the notes after them.", "values": {"neel_temperature_K": null, "mean_field_temperature_K": null, "curie_weiss_temperature_K": -1.1, "model_keeps_the_order": false, "magnon_bandwidth_meV": null, "mean_spins_with_what_they_induce_μB": {"Gd": 7.0}, "chief_couplings": [{"pair": "Gd–Gd", "distance_Å": 3.86, "neighbours": 1, "spins": "opposed", "J_meV": -0.24}, {"pair": "Gd–Gd", "distance_Å": 4.93, "neighbours": 2, "spins": "parallel", "J_meV": 0.0}, {"pair": "Gd–Gd", "distance_Å": 5.79, "neighbours": 2, "spins": "opposed", "J_meV": -0.01}, {"pair": "Gd–Gd", "distance_Å": 6.08, "neighbours": 2, "spins": "parallel", "J_meV": -0.01}, {"pair": "Gd–Gd", "distance_Å": 6.08, "neighbours": 1, "spins": "opposed", "J_meV": 0.0}]}, "structure": {"cell": {"a": 8.732, "b": 6.393, "c": 10.071, "beta": 117.01}, "sites": [["Li", "4e", 0.1054, 0.2437, 0.478], ["Li", "4e", 0.2041, 0.5613, 0.1662], ["Li", "4e", 0.3366, 0.7209, 0.5419], ["Gd", "4e", 0.3175, 0.0265, 0.2995], ["B", "4e", 0.0409, 0.6632, 0.8235], ["B", "4e", 0.4482, 0.1702, 0.1066], ["O", "4e", 0.0888, 0.7108, 0.7132], ["O", "4e", 0.1176, 0.2097, 0.6871], ["O", "4e", 0.1643, 0.5598, 0.9484], ["O", "4e", 0.2968, 0.0636, 0.0595], ["O", "4e", 0.4401, 0.6788, 0.2424], ["O", "4e", 0.4905, 0.2163, 0.5125]], "relaxed_in": "r²SCAN", "starting_structure": "a measured one from the Crystallography Open Database"}, "ground_state": {"method": "r²SCAN", "program": "dft", "energy_above_hull_meV_per_atom": 0, "magnetic_order": "antiferromagnetic", "kind_of_order_is_decided_in_this_method": false}, "notes_on_the_results": {"notes": ["They are fitted to E = −Σ J e·e over pairs of unit vectors, so a positive J favours parallel spins. There are 7 couplings, out to 6.4 Å, which take in those of longer bonds. Of the couplings, 2 are too small to tell from none, and taken as none. The fit misses the energies by 0.00 meV per spin, where those energies span 0.28 meV per spin.", "All of one atom's couplings add up to: Gd +0.26 meV. In such a sum each counts as positive where it favours this order. In the model, parallel spins lie 0.27 meV per spin above this order, with the structure held.", "Cooled in UppASD, the model ends in another collinear order, 0.01 meV per spin below this order. That gain is 10.8% of the cooled state's energy. In that state the Gd–Gd pairs at 6.08 Å that are parallel in this order have a mean cosine of −1.00, and the Gd–Gd pairs at 6.08 Å that are opposed in this order have a mean cosine of +1.00.", "In a classical Monte Carlo (UppASD) the cooled state orders at 0.24 K, against 1.1 K in mean field. Since that state isn't the collinear order that was calculated, neither of its temperatures is given as a value.", "The remaining notes are on the crystal's structure and ground state.", "The magnetic order is undecided, since the lowest states are too close to rank with confidence."]}, "run_times": {"this_property": ["r²SCAN single point, 14 runs (spin-polarised): from 22 s (48 atoms, 24 k-points) to 69 s (96 atoms, 12 k-points) on 16 vCPUs (AMD EPYC), summing to 8.5 min.", "UppASD, classical Heisenberg Monte Carlo temperature scan with the model's ground state (4 spins and 16 couplings per cell, supercells of some thousands of spins): 31 s on 16 vCPUs (AMD EPYC).", "Together these used 2.4 vCPU-hours."]}}